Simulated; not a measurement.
{"formula": "Ca6Ge2NF", "space_group": "Fm-3m", "property": "point defect", "of": {"defect": "Ge vacancy"}, "method": {"name": "r²SCAN supercell at one k-point, searched from several starting structures in PBEsol, corrected for its size, and set against HSE06's band edges", "program": "VASP 6.6.1, with our DFT code for the band edges and the permittivity, and pydefect 0.10.1 for the correction", "known_error": "Seven anion vacancies' levels were 0.6 eV from measured ones on average; formation energies were 0.5 eV off for Schottky and Frenkel pairs, nearly all in halides, and a like calculation of neutral oxygen vacancies was 0.8 eV off."}, "caution": "Some of these results are doubtful; see the notes after them.", "values": {"stable_charges": null, "transition_levels": null, "formation_energy_with_fermi_level_at_valence_band_top_eV": null, "formation_energy_with_fermi_level_in_mid_gap_eV": null}, "structure": {"cell": {"a": 9.545}, "sites": [["Ca", "24e", 0.2424, 0, 0], ["Ge", "8c", 0.25, 0.25, 0.25], ["N", "4a", 0, 0, 0], ["F", "4b", 0.5, 0.5, 0.5]], "relaxed_in": "r²SCAN", "starting_structure": "a calculated one from the Alexandria database"}, "ground_state": {"method": "r²SCAN", "program": "our DFT code", "energy_above_hull_meV_per_atom": 0, "magnetic_order": "none"}, "notes_on_the_results": {"notes": ["Charges from +4 to +2 were calculated, in a supercell of 50 atoms whose images lie 9.5 Å apart. There, at one mean-value k-point, away from Γ, VASP relaxed five defect structures with PBEsol, and then, with r²SCAN, the best at each charge that the defect held. A relaxation stops, often at its first step in the second functional, once it is predicted to gain under 4 meV more in the first or 8 meV in the second, and that gain is counted. One that runs out of steps may have up to 50 meV left. The size correction (after Kumagai and Oba) uses a static permittivity of 34, from our DFT code's perturbation theory with r²SCAN. That functional gives this crystal a direct gap of only 0.44 eV, so the permittivity is a rough one, from a coarse k-mesh that avoids the points of high symmetry.", "The band edges are HSE06's, by our DFT code, 0.7 eV apart. Aligned by the mean electrostatic potential, HSE06's valence-band top lies 0.14 eV below r²SCAN's, and its conduction-band bottom 0.12 eV above r²SCAN's, whose gap is 0.43 eV with the supercell's settings. Unless it is said below, a deep level stays put while those edges move, so its depth changes by that edge's shift.", "The defect's levels aren't settled, since at a charge of +3 and +2 the whole cell rearranged. Started from the same rearrangement, the perfect supercell falls by 0.33 eV in PBEsol, so at the search's rough settings the crystal itself isn't stable.", "The study goes on without counting those runs of the defect, so none of the numbers below is settled. That leaves no calculated state at a charge of +3 and +2, though one there may be stable. It may lie far lower, so any formation energy below may be far too high, and any charge beyond those that were calculated is a guess. Started from the distortion around one of the defect's states, the perfect supercell falls by 0.34 eV in PBEsol, and each state's energy may hold a gain of that kind. As the Fermi level rises through the gap, the defect's charge goes from +4 to +3, then +2, then +1, then 0. (+4/+3) isn't settled: at a charge of +3, a state that holds its electron may be missing. (+3/+2) isn't settled: at a charge of +3, a state that holds its electron may be missing. (+2/+1) isn't settled: at a charge of +2, a state that holds its electron may be missing. (+1/0) isn't settled: at a charge of +1, a further electron may well be held like the one before it, but this method can't show by how much. It isn't known whether the defect can turn negative. At a charge of +4 the hole has a wide orbital made of the band's own states, so that hole's energy is counted from the valence-band top, and moves with it from r²SCAN to HSE06.", "At a charge of +4, its 12 nearest Ca (at first 3.38 Å away) move about 0.2 Å outwards.", "Formation energy, not settled: 3.62 eV with the Fermi level in mid-gap (2.23 eV at the valence-band top and 4.93 eV or less at the conduction-band bottom), under the conditions of growth that favour the defect most, with a chemical potential, counted from the element at 0 K, of −2.21 eV for Ge, in equilibrium with elemental Ca and solid Ca₂NF from the Materials Project. Under the conditions that favour it least, it costs 1.40 eV more.", "At a charge of +3 and +2 at least one starting structure didn't settle, or rearranged the whole cell, and is left out.", "These further numbers aren't settled. States at a charge of +3 and +2 aren't counted, since the whole cell rearranged. If they are counted, then by r²SCAN's own states, at +4, +3 and +2, (+4/+3) lies 1.16 eV inside the valence band, (+3/+2) lies 0.68 eV inside the valence band, the charge is +2 throughout the gap and the uncounted state at a charge of +3 misses being stable by 0.68 eV. A carrier in a wide orbital is counted from its band edge there, and moves with it from r²SCAN to HSE06. The energy of so spread a hole depends on the cell. At its one k-point, the perfect crystal's highest filled level lies 0.65 eV below the valence-band top. A rearranged cell's energy may include the 0.33 eV that the perfect supercell gains too. The formation energy in mid-gap is then 1.08 eV, under the conditions of growth that favour the defect most.", "The remaining notes are on the crystal's structure and ground state.", "In r²SCAN, a gap as narrow as this crystal's is often half the real one, or less."]}, "run_times": {"this_property": ["Our DFT code, r²SCAN single point (10 atoms, 4×4×4 k-mesh): 5 s on 4 vCPUs (Intel Xeon).", "Our DFT code, HSE06 single point (10 atoms, 4×4×4 k-mesh): 14 s on 16 vCPUs (Intel Xeon).", "Our DFT code, r²SCAN single point with band energies (10 atoms, 5×5×5 k-mesh, bands at 4 k-points): 7 s on 4 vCPUs (Intel Xeon).", "Our DFT code, r²SCAN DFPT permittivity and Born charges with their ground state (10 atoms, 4×4×4 k-mesh): 2.4 min on 4 vCPUs (Intel Xeon).", "Our DFT code, r²SCAN DFPT Γ-point phonons with their ground state (10 atoms, 4×4×4 k-mesh): 2.6 min on 16 vCPUs (AMD EPYC).", "pydefect, finite-size charge corrections, 8 runs: 2 to 4 s each on 4 vCPUs, summing to 19 s.", "Its runs, timed or not, include those on the perfect crystal, and any on an element, but not those behind its hull of competing phases."]}}